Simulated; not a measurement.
{"formula": "RbNaZrS3", "space_group": "C2/c", "property": "Bader charges", "method": {"name": "r²SCAN+rVV10, with Bader's analysis of the density", "program": "our DFT code", "known_error": "In our tests on over 100 crystals, our DFT code's and VASP's mean charges of an element differed by 0.01 e in the median, and by about 0.3 e at most, in perchlorates, where our DFT code's match a calculation with all the electrons."}, "notes": ["A Bader charge is not an oxidation state: in a salt it's usually smaller, and in an alloy it also counts how the atoms share the space.", "Our own script averages the atoms' charges, and gives any maximum of the density on a bond between two like atoms of a non-metal or metalloid to those atoms.", "The remaining notes are on the crystal's structure and ground state.", "The gap in r²SCAN+rVV10 is typically 20 to 30% too narrow, by our tests."], "structure": {"cell": {"a": 7.032, "b": 13.678, "c": 6.835, "beta": 101.37}, "sites": [["Rb", "4e", 0, 0.2437, 0.25], ["Na", "4e", 0, 0.9249, 0.25], ["Zr", "4e", 0, 0.5544, 0.25], ["S", "4e", 0, 0.727, 0.25], ["S", "8f", 0.2329, 0.4599, 0.5011]], "relaxed_in": "r²SCAN+rVV10", "starting_structure": "a calculated one, made by putting other elements into a structure from the Materials Project or the Crystallography Open Database and relaxing it with the learned potential PET-OMat"}, "values": {"mean_charges_e": {"Rb": 0.83, "Na": 0.86, "Zr": 2.14, "S": -1.27}, "mean_basin_volumes_Å3": {"Rb": 28.9, "Na": 9.5, "Zr": 13.8, "S": 36.3}}, "ground_state": {"method": "r²SCAN+rVV10", "program": "our DFT code", "energy_above_hull_meV_per_atom": 34, "magnetic_order": "none"}, "run_times": {"this_property": ["Our DFT code, r²SCAN+rVV10 single point with Bader charges (12 atoms, 135 k-points): 13 s on 16 vCPUs (Intel Xeon)."]}}